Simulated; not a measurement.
{"formula": "SrAl12O19", "space_group": "P6_3/mmc", "property": "core-level binding energy in X-ray photoemission", "of": {"line": "Sr 3d5/2"}, "method": {"name": "HSE06 without the valence electrons' spin–orbit coupling, with a core electron taken out of one atom in a supercell of 192 atoms, and the valence electrons relaxed (ΔSCF)", "program": "dft", "known_error": "In our tests without moments, this calculation in HSE06 put 15 measured lines of elements past Ti too low by 0.4 to 2.8 eV, so only differences between one element's crystals should be set against measurements."}, "notes": ["The hole leaves the supercell charged. The DFT code adds 0.35 eV for its periodic images, with the electrons' permittivity of 3.1 that it gives in r²SCAN.", "Counted from the valence band's top, an energy tells as much of that top as of the atom's charge, and a spectrum that is counted from the Fermi level would lie higher.", "The energies are the calculation's own, with no measured line to set their scale. In the supercell, the DFT code's search for a lower state of the electrons was off. Satellites, vibrations and surfaces are left out.", "The remaining notes are on the crystal's structure and ground state.", "The gap in r²SCAN is typically 20 to 30% too narrow, by our tests."], "structure": {"cell": {"a": 5.572, "c": 21.921}, "sites": [["Sr", "2c", "1/3", "2/3", 0.25], ["Al", "2a", 0, 0, 0], ["Al", "2b", 0, 0, 0.25], ["Al", "4f", "1/3", "2/3", 0.5284], ["Al", "4f", "1/3", "2/3", 0.6906], ["Al", "12k", 0.1682, 0.3364, 0.1088], ["O", "4e", 0, 0, 0.1496], ["O", "4f", "1/3", "2/3", 0.0543], ["O", "6h", 0.8184, 0.6368, 0.25], ["O", "12k", 0.1548, 0.3096, 0.552], ["O", "12k", 0.4976, 0.9952, 0.1482]], "relaxed_in": "r²SCAN", "starting_structure": "a calculated one from the Materials Project"}, "values": {"binding_energy_from_the_valence_band_top_eV": 129.47, "counted_from": "the valence band's top"}, "ground_state": {"method": "r²SCAN", "program": "dft", "energy_above_hull_meV_per_atom": 0, "magnetic_order": "none"}, "notes_on_the_results": {"notes": ["The same calculation in plain r²SCAN gives 131.61 eV. Part of that difference is the core's own, and alike in all of the element's crystals."]}, "run_times": {"this_property": ["HSE06 single point (64 atoms, 12 k-points): 66 s on 16 vCPUs (AMD EPYC).", "r²SCAN DFPT permittivity and Born charges with their ground state (64 atoms, 32 k-points, 32-point k-mesh for the field's response in a reduced basis): 6.3 min on 16 vCPUs (Intel Xeon).", "pydefect, image-charge correction: 2 s on 4 vCPUs (Intel Xeon).", "HSE06 ΔSCF core-level binding energy from a ground state and a spin-polarised core-hole run (192 atoms, 4 k-points): 31 min on 32 vCPUs (Intel Xeon).", "r²SCAN single point (64 atoms, 12 k-points): 9 s on 4 vCPUs (AMD EPYC).", "r²SCAN ΔSCF core-level binding energy from a ground state and a spin-polarised core-hole run (192 atoms, 4 k-points): 58 s on 16 vCPUs (AMD EPYC).", "Together these used 19 vCPU-hours."]}}